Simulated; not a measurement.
{"formula": "CoGa2TeO6", "space_group": "C2/c", "property": "Bader charges", "method": {"name": "r²SCAN+U (U = 2.3 eV on Co), with Bader's analysis of the density", "program": "our DFT code", "known_error": "In our tests on over 100 crystals, our DFT code's and VASP's mean charges of an element differed by 0.01 e in the median, and by about 0.3 e at most, in perchlorates, where our DFT code's match a calculation with all the electrons."}, "notes": ["A Bader charge is not an oxidation state: in a salt it's usually smaller, and in an alloy it also counts how the atoms share the space.", "Our own script averages the atoms' charges, and gives any maximum of the density on a bond between two like atoms of a non-metal or metalloid to those atoms.", "The values leave out spin–orbit coupling.", "The remaining notes are on the crystal's structure and ground state.", "In our tests on oxides, the gap in r²SCAN with a U missed measured ones by 0.5 eV on average, and was about as often too wide as too narrow.", "r²SCAN+U can choose the wrong magnetic order, or give one to a crystal that really has none."], "structure": {"cell": {"a": 10.338, "b": 8.643, "c": 5.548, "beta": 103.12}, "sites": [["Co", "4e", 0, 0.0939, 0.25], ["Ga", "8f", 0.2115, 0.4024, 0.2643], ["Te", "4e", 0, 0.7185, 0.25], ["O", "8f", 0.1001, 0.1083, 0.6425], ["O", "8f", 0.1172, 0.2366, 0.1029], ["O", "8f", 0.1647, 0.4312, 0.558]], "relaxed_in": "r²SCAN+U (U = 2.3 eV on Co)", "starting_structure": "a calculated one from the Alexandria database"}, "values": {"mean_charges_e": {"Co": 1.42, "Ga": 1.95, "Te": 2.43, "O": -1.29}, "mean_basin_volumes_Å3": {"Co": 9.6, "Ga": 8.7, "Te": 14.8, "O": 13.2}}, "ground_state": {"method": "r²SCAN+U", "program": "our DFT code", "energy_above_hull_meV_per_atom": 59, "magnetic_order": "antiferromagnetic"}, "run_times": {"this_property": ["Our DFT code, r²SCAN+U single point with Bader charges (40 atoms, 90 k-points, spin-polarised): 1.8 min on 16 vCPUs (AMD EPYC)."]}}